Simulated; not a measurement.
{"formula": "AgCuI2", "space_group": "Pmn2_1", "property": "relaxed structure and formation energy", "method": {"name": "r²SCAN+rVV10", "program": "our DFT code"}, "notes": ["A learned potential took the relaxation's first steps, and DFT finished it. No distortion of lower symmetry was looked for, except any that an order of spins or orbitals brings, so the crystal may be unstable against one.", "The values with spin–orbit coupling rest on a further run, with no atom moved. All the others leave it out. In our tests on six compounds, our DFT code and VASP differed by 0.01 eV per atom on average in the coupling's effect on the formation energy.", "The hull is built from a list of measured and predicted phases of these elements, in the same method. Most of those were relaxed by a learned potential and then loosely by DFT, which in a few left the potential's cell as it was.", "In our tests the cohesive energies of 22 transition metals missed by 0.4 eV per atom on average, and a compound carries its elements' errors in proportion.", "A label such as I1 counts that element's sites, in the structure's order.", "The formation energy is relative to fcc Ag, fcc Cu and solid I₂.", "r²SCAN binds monovalent Cu in halides too weakly against divalent Cu and the metal, by 0.3 to 0.5 eV for each Cu atom in our tests against measurement. So it makes the real CuCl, CuBr and CuI unstable, and halides with less Cu too stable.", "r²SCAN+rVV10 puts Cu's and Ag's filled d levels too high, so such a compound's gap is typically 1 to 2 eV too narrow, and can close.", "With spin–orbit coupling a gap in r²SCAN+rVV10 is usually too narrow, so it needn't be nearer the real one than the gap without."], "structure": {"cell": {"a": 4.337, "b": 8.924, "c": 6.263}, "sites": [["Ag", "2a", 0, 0.1398, 0], ["Cu", "2a", 0, 0.6148, 0.0111], ["I", "2a", 0, 0.3943, 0.7404], ["I", "2a", 0, 0.861, 0.7908]], "relaxed_in": "r²SCAN+rVV10", "before_relaxation": {"source": "a calculated one from the Alexandria database", "space_group": "Pmn2_1", "cell": {"a": 4.388, "b": 9.141, "c": 6.349}, "sites": [["Ag", "2a", 0, 0.1291, 0], ["Cu", "2a", 0, 0.6167, 0.0442], ["I", "2a", 0, 0.3946, 0.7708], ["I", "2a", 0, 0.8539, 0.8026]]}}, "values": {"formation_energy_eV_per_atom": -0.202, "energy_above_hull_meV_per_atom": 30, "cohesive_energy_eV_per_atom": 2.75, "band_gap_eV": 1.44, "gap_is_direct": true, "least_direct_gap_eV": 1.44, "density_g_per_cm3": 5.83, "volume_Å3_per_atom": 30.3, "magnetic_order": "none", "formation_energy_with_spin_orbit_eV_per_atom": -0.186, "band_gap_with_spin_orbit_eV": 1.3, "least_direct_gap_with_spin_orbit_eV": 1.3, "dimensions_of_bonding": 3, "is_polar": true, "nearest_neighbours_Å": {"Cu–I": 2.59, "Ag–I": 2.79}, "neighbours": {"Ag": "4 I (1 at 2.79, 1 at 2.81 and 2 at 2.83 Å) [AgI₄ tetrahedron, angles 100 to 117°]", "Cu": "4 I (1 at 2.59 and 3 at 2.60 Å) [CuI₄ tetrahedron]", "I1": "3 Cu at 2.60 Å and 1 Ag at 2.79 Å", "I2": "1 Cu at 2.59 Å and 3 Ag (1 at 2.81 and 2 at 2.83 Å)"}, "lowest_mixture_of_other_formulas": [{"formula": "AgI", "space_group": "P6_3mc", "share_of_atoms": 0.5, "formation_energy_eV_per_atom": -0.269, "structure_is_from": "the Materials Project"}, {"formula": "Cu4I5", "space_group": "I-4", "share_of_atoms": 0.45, "formation_energy_eV_per_atom": -0.215, "structure_is_from": "OQMD"}, {"formula": "Cu", "share_of_atoms": 0.05}], "energy_above_that_mixture_meV_per_atom": 30}, "notes_on_the_results": {"notes": ["Through its 4 I, Ag shares corners with 6 Ag (Ag–I–Ag 100 to 108°) and 6 Cu. Through its 4 I, Cu shares corners with 6 Ag and 6 Cu (Cu–I–Cu 113°).", "Another structure of this formula, one from Alexandria in space group I-42d, lies 3 meV per atom below the crystal, which counts as a tie, and has nearly the same volume.", "No moments survive from a start with parallel spins.", "The band gap is direct, at Γ."], "on_the_method": {"known_error": "On compounds with a large volume per atom in our tests, it missed measured formation enthalpies by 0.06 eV per atom and volumes by 1.7% on average. Its competing phases and elements may have used any of our builds. Put on one zero, their energies agreed within 0.13 meV per atom in nine of ten, but about one magnetic run in fifty ended in another state."}}, "run_times": {"relaxation_and_ground_state": ["The learned potential PET-MAD, first guess at the structure, which DFT may not use (8 atoms): 9 s on 4 vCPUs (Intel Xeon).", "Our DFT code, r²SCAN+rVV10 single point, 3 runs (8 atoms): from 9 s (36 k-points) to 18 s (36 k-points, spin-polarised) on 4 vCPUs (Intel Xeon), summing to 41 s.", "Our DFT code, r²SCAN+rVV10 relaxation (8 atoms, 36 k-points, 5 steps): 12 s on 4 vCPUs (Intel Xeon).", "Our DFT code, r²SCAN+rVV10 single point with band energies (8 atoms, 36 k-points, bands at 78 k-points): 16 s on 16 vCPUs (Intel Xeon).", "Our DFT code, r²SCAN+rVV10 single point with band energies (8 atoms, 36 k-points, bands at 4 k-points): 8 s on 4 vCPUs (Intel Xeon).", "Our DFT code, r²SCAN+rVV10+SOC single point with band energies, 2 runs (8 atoms, 36 k-points): 10 s (with a search for the band edges over many further k-points) and 12 s (bands at 11 k-points) on 16 vCPUs (Intel Xeon).", "Together these used 15 vCPU-minutes."]}}